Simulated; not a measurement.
{"formula": "FePtAu2", "space_group": "P4mm", "property": "magnetic ground state among collinear orders", "method": {"name": "r²SCAN", "program": "our DFT code", "known_error": "On metals of V to Ni other than oxides and halides in our tests, it told rightly whether a magnet has a net moment or is an antiferromagnet in 82 of 96, made strong magnets' net moments 14% too large on average, and gave moments to 13 of 22 that have no magnetic order. Its competing phases and elements may have used any of our builds. Put on one zero, their energies agreed within 0.13 meV per atom in nine of ten, but about one magnetic run in fifty ended in another state."}, "notes": ["The moments are spins alone, and a site's is that within a sphere whose radius is about 0.4 of its atom's shortest bond.", "A label such as Au2 counts that element's sites, in the structure's order.", "The values with spin–orbit coupling rest on a further run, with no atom moved and the spins started along c. All the others leave it out.", "Moments that are too large can reverse the polarisation's sign, as they do in iron.", "r²SCAN puts the magnetic metals Cr, Fe and Co too low in energy beside many of their compounds, so one that has been made can seem unstable, most of all where that element is among its competing phases.", "In our tests r²SCAN made most magnetic metals' net moments too large, a few by over half. A weak moment can be several times too large, and even a large one may not be real."], "caution": "Some of these results are doubtful; see the notes after them.", "structure": {"cell": {"a": 2.817, "c": 7.94}, "sites": [["Fe", "1a", 0, 0, 0], ["Pt", "1b", 0.5, 0.5, 0.2145], ["Au", "1a", 0, 0, 0.4826], ["Au", "1b", 0.5, 0.5, 0.7606]], "relaxed_in": "r²SCAN", "starting_structure": "a calculated one from the Alexandria database"}, "values": {"magnetic_order": "ferromagnetic", "kind_of_order_is_decided_in_this_method": true, "net_moment_μB_per_formula_unit": 3.56, "magnetisation_T": 0.66, "site_moments_μB": {"Fe": 3.3, "Pt": 0.32, "Au2": 0.04}, "spin_polarisation_at_fermi_level_percent": -46, "with_spin_orbit": {"sizes_of_spin_moments_μB": {"Fe": 3.29, "Pt": 0.3}, "net_spin_moment_μB_per_formula_unit": 3.52}, "without_it_on_the_same_k_points": {"sizes_of_spin_moments_μB": {"Fe": 3.3, "Pt": 0.31}, "net_spin_moment_μB_per_formula_unit": 3.55}, "list_of_orders": [{"order": "parallel spins", "energy_meV_per_magnetic_atom": 0}, {"order": "spins opposed in none of the Fe–Fe pairs at 2.83 Å and half at 7.88 Å", "energy_meV_per_magnetic_atom": 18.0}, {"order": "spins opposed in none of the Fe–Fe pairs at 2.83 Å and all at 7.88 Å", "energy_meV_per_magnetic_atom": 30}, {"order": "spins opposed in 1/4 of the Fe–Fe pairs at 2.83 Å and none at 7.88 Å", "energy_meV_per_magnetic_atom": 57}, {"order": "spins opposed in all of the Fe–Fe pairs at 2.83 Å and all at 7.88 Å", "energy_meV_per_magnetic_atom": 100}]}, "ground_state": {"method": "r²SCAN", "program": "our DFT code", "energy_above_hull_meV_per_atom": 87}, "repeats": [{"of": "relaxation and ground state", "report": ["VASP relaxed FePtAu₂ again in r²SCAN, from our DFT code's structure but with its own starting spins, with VASP's own PAW files and energies of the elements. Our DFT code's values are in brackets.", "It has space group P4mm, with a = 2.818 Å (2.817 Å), c = 7.937 Å (7.940 Å), and no atom shifted by more than 0.002 Å within the cell.", "Formation energy: −0.082 eV per atom (−0.084).", "Volume: 15.76 Å³ per atom (15.75).", "Gap: 0.00 eV (0.00).", "Net moment: 3.58 μB per formula unit (3.56).", "Largest site moment: 3.31 μB (3.30).", "Magnetism: ferromagnetic, with a net moment of 3.58 μB per formula unit (μ₀M = 0.662 T). The moments within atomic spheres, whose radii are about 0.4 of each atom's shortest bond and so grow with it, are Fe 3.31, Pt 0.32, Au2 0.04 μB.", "This is the lowest state found from 12 collinear starts. On the structure relaxed from parallel spins, rougher runs with fewer k-points give the states these energies in meV per Fe, by the share of Fe–Fe pairs that are opposed: parallel, 0; none at 2.82 Å and half at 7.92 Å, +4.2; none at 2.82 Å and all at 7.92 Å, +16.9; 1/4 at 2.82 Å and none at 7.92 Å, +56; all at 2.82 Å and all at 7.92 Å, +109. With each relaxed and with the full k-points, the best other state of short period (none at 2.82 Å and all at 7.92 Å) lies 18.4 meV per Fe higher. An order that turns over less often, as with two layers up and two down, or unevenly, as with one spin in four, lies closer to parallel spins, at +6.9 meV per Fe with the full k-points, but isn't counted as the best other state. The list leaves out further states, from +101 up."], "run_times": {"this_calculation": ["VASP, r²SCAN single point, 13 runs (light settings): from 99 s (4 atoms, 100 k-points, spin-polarised) to 10 min (8 atoms, 294 k-points, spin-polarised) on 4 vCPUs (AMD EPYC), summing to 59 min.", "VASP, r²SCAN single point, 9 runs (spin-polarised): from 5.1 min (8 atoms, 400 k-points) to 70 min (16 atoms, 450 k-points) on 16 vCPUs, summing to 3.3 h.", "The learned potential PET-OMat, finite-difference Hessian to precondition DFT's relaxation, 5 runs: from 7 s to 10 s (both of those: 8 atoms) on 4 vCPUs (AMD EPYC), summing to 43 s.", "VASP, r²SCAN relaxation, 5 runs (spin-polarised): from 3.4 min (4 atoms, 324 k-points, 2 steps) to 16 min (8 atoms, 900 k-points, 2 steps) on 16 vCPUs, summing to 49 min.", "VASP, r²SCAN relaxation (16 atoms, 450 k-points, spin-polarised, 2 steps): 50 min on 32 vCPUs (AMD EPYC).", "VASP, r²SCAN single point with band energies (4 atoms, 1,800 k-points, bands at 186 k-points, spin-polarised): 6.1 min on 16 vCPUs (AMD EPYC).", "Together these used 98 vCPU-hours."]}}], "notes_on_the_results": {"notes": ["By their coarse meshes of k-points, the list's energies can be several meV off.", "The polarisation is averaged over about 0.1 eV, and is negative since it favours the minority spin.", "This is the lowest state found from 12 collinear starts. The list's distances and energies, per Fe, are from rougher runs with fewer k-points, on the structure relaxed from parallel spins. With the two compared states relaxed and with the full k-points, the best other state of short period (spins opposed in none of the pairs at 2.83 Å and all at 7.88 Å) lies 18.9 meV per Fe higher. An order that turns over less often, as with two layers up and two down, or unevenly, as with one spin in four, lies closer to parallel spins, at +7.9 meV per Fe with the full k-points, but isn't counted as the best other state. The list leaves out further states, from +100 up."]}}